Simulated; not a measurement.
{"formula": "Sr4Ta2O9", "space_group": "P6_3/m", "property": "band gap under pressure", "method": {"name": "r²SCAN, from cells of slightly less and more volume with the shape and atoms relaxed, at 0 K", "program": "dft", "known_error": "In our tests of r²SCAN on nine mostly stiff crystals without moments, the gap's dE/d ln V was on average 1.0 eV from the measured one and its dE/dP 7 meV per GPa, though a soft crystal's error per GPa can be many times that."}, "notes": ["The slopes leave out spin–orbit coupling, which can change them.", "The remaining notes are on the crystal's structure and ground state.", "In a wide-gap oxide of Ti, V, Nb, Ta, Mo or W, the gap in r²SCAN is typically 0 to 15% below the measured edge of absorption, by our tests."], "caution": "Some of these results are doubtful; see the notes after them.", "structure": {"cell": {"a": 5.886, "c": 15.69}, "sites": [["Sr", "2a", 0, 0, 0.25], ["Sr", "2b", 0, 0, 0], ["Sr", "4f", "1/3", "2/3", 0.1374], ["Ta", "4f", "1/3", "2/3", 0.6548], ["O", "6h", 0.4496, 0.04, 0.25], ["O", "12i", 0.0823, 0.3505, 0.6029]], "relaxed_in": "r²SCAN", "starting_structure": "a calculated one from the Materials Project"}, "values": {"gap_slope_with_pressure_meV_per_GPa": null, "gap_slope_with_log_volume_eV": null, "least_direct_gap_slope_with_log_volume_eV": null, "hydrostatic_bulk_modulus_GPa": 91.7}, "ground_state": {"method": "r²SCAN", "program": "dft", "energy_above_hull_meV_per_atom": 7, "band_gap_eV": 4.88, "band_gap_with_spin_orbit_eV": 4.85, "magnetic_order": "none"}, "notes_on_the_results": {"notes": ["With 2% less and more volume (steps of 0.02 in ln V), and the shape and atoms relaxed, the pressure changes by +1.93 and −1.74 GPa, which is a bulk modulus of 91.7 GPa. Each 1% of volume changes a by 0.22% and c by 0.57%.", "The r²SCAN gap changes by +9 meV when squeezed and by −23 meV when stretched. Those make no single slope. The squeezed side alone gives a dE/d ln V of −0.46 eV and the stretched side −1.16, and neither counts as a result.", "The least direct gap changes by +22 meV when squeezed and by −34 meV when stretched. Those make no single slope. The squeezed side alone gives a dE/d ln V of −1.08 eV and the stretched side −1.69, and neither counts as a result.", "The remaining notes are on the crystal's structure and ground state.", "The crystal's relaxation began in space group P-1 with 30 atoms in the primitive cell, and ended within 0.03 Å of the higher symmetry of space group P6_3/m.", "The crystal lies 7 meV per atom above another structure of this formula, one from Alexandria in space group P2_1/c."]}, "run_times": {"this_property": ["r²SCAN relaxation in a fixed cell, 9 runs (30 atoms, 112 k-points): from 36 s (1 step) to 95 s (6 steps) on 16 vCPUs (AMD EPYC), summing to 11 min.", "r²SCAN single point with band energies, 3 runs (30 atoms, 24 k-points, bands at 54 k-points): 17 to 24 s each on 16 vCPUs (AMD EPYC), summing to 62 s.", "Together these used 3.2 vCPU-hours."]}}